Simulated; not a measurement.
{"property": "adsorption energy", "adsorbate": "GaMe3", "adsorbate_name": "trimethylgallium", "adsorbate_formula": "C3H9Ga", "surface": "bare Al(111)", "series": ["Adsorption of the compounds MMe3 on bare Al(111), changing the central atom M", "Adsorption of GaMe3 on the close-packed faces of bare metals, changing the metal"], "definition": "The energy of the slab with one adsorbate, less those of the relaxed clean slab and the free adsorbate, so that a negative one means binding. It has no zero-point, thermal or spin–orbit term.", "method": "Plane-wave PAW DFT, with a dipole correction and Gaussian smearing of 0.2 eV, extrapolated to none. r²SCAN+rVV10 relaxed the slabs at a cutoff of 570 eV with a shifted 2×2 mesh, and their energies are single points with a Γ-centred 3×3 mesh. rev-vdW-DF2 and vdW-DF2 each relaxed the lowest structure and its references again, with no search of its own (so a looser form may be lower in it) and with the slab scaled to its own lattice, at 510 eV (570 for vdW-DF2). The free adsorbate is in a box, at Γ with 0.01 eV of smearing, relaxed from a conformer that the learned potential OrbMol chose. The DFT code's cutoffs are the middle of a smooth edge, and its single points have its search for lower electronic states. The slab's runs have no spin.", "slab": "The slab was cut from the bulk crystal, with 4 atomic layers. The lowest 2 are held at the bulk's places. Its cell has 64 Al, and one adsorbate on one side, which is 0.91 per nm².", "search": "The learned potential PET-MAD with D3 and another learned potential proposed poses from 240 starts and 48 further moves. DFT took a few steps in 12 trials, and went on to relax 6. The search was for the whole molecule, and didn't look for its reactions, whose products may lie much lower. Starts were put in contact, so a barrier may lie between the gas and a structure here.", "known_errors": "Against 16 measured energies of NH₃ and small organic molecules on Cu, Ag, Au and Pt, r²SCAN+rVV10 failed our check. It missed them by 0.22 eV on average (31% of their mean), always binding too strongly, and changes between like cases by 0.22 eV (42%). The other methods' errors in the energies were 11% in rev-vdW-DF2, 34% in vdW-DF2 and 55% in RPBE (4 cases). None of those adsorbates had Ga. Against the RPA on its own structures, on Cu, Ru, Mo and TiN, r²SCAN+rVV10 bound molecules more strongly by 0.42 eV on average (44%, in 38 cases), and atoms and radicals by 0.45 eV (12%, in 17). rev-vdW-DF2 did so by 21% and 13%. In 70 random cases, two searches that were at least as thorough as this one differed by over 0.05 eV in five (by up to 1.2 eV, or about 50%), and in a sixth only one of them found a minimum with the molecule whole. So a lower structure is missed in a few per cent or more. In 25 cases, 1.3 to 2 times the area moved the energy by 0.02 eV on average (1%), and 0.19 at most. On ten metallic faces two more held layers moved CO's and O's energies by 0.06 eV on average (2%), and by 0.13 at most.", "adsorption_energy_eV": {"r²SCAN+rVV10": -0.58, "rev-vdW-DF2": -0.57, "vdW-DF2": -0.47}, "agreement": "The 3 functionals agree on the sign. They span 0.11 eV, or 19% of r²SCAN+rVV10's value.", "lower_product_from_another_start": {"about": "So in r²SCAN+rVV10 the whole adsorbate is at best metastable. The barrier to this wasn't calculated and may be high, and other products may lie lower.", "binding": "It is split into C2H6Ga (bonded to the surface's Al) and CH3 (bonded to the surface's Al). Within the adsorbate 1 Ga–C bond opened.", "energy_from_the_same_zero_eV": {"r²SCAN+rVV10": -0.66, "rev-vdW-DF2": -0.75, "vdW-DF2": -0.62}}, "log10_of_the_desorption_rate_per_s": {"about": "Only an estimate, which takes the binding energy for the barrier. Its prefactor of 1e16 per second is assumed, and could be off by two or three powers of ten. Each 0.1 eV of error in the energy is about another, and r²SCAN+rVV10 mostly binds too strongly, so the true rate is probably higher, and may lie outside the range. A reaction may come first.", "150 °C": {"r²SCAN+rVV10": 9, "range_over_the_functionals": [9, 10]}, "300 °C": {"r²SCAN+rVV10": 11, "range_over_the_functionals": [11, 12]}}, "in_r²SCAN+rVV10": {"geometry": {"about": "A bond here is a distance within 0.4 Å of the sum of two covalent radii, or 0.3 Å with H, and a partial one within about 0.7 Å.", "binding": "Its Ga is near enough to the surface's Al for a long or partial bond.", "bonds_to_the_surface": {"adsorbate Ga (which had bonds to 3 C) to surface Al": {"ang": [3.0], "bond_index_ICOBI": [0.2]}}, "height_of_its_lowest_Ga_over_the_outermost_Al_ang": 2.58, "its_most_changed_bonds_free_and_adsorbed_ang": {"Ga–C": [[1.96, 2.002], [1.96, 2.001], [1.96, 2.001]]}, "angles_free_and_adsorbed_deg": {"at its bonded Ga": [[119.9, 120.0, 120.1], [111.7, 111.8, 111.8]]}, "largest_move_in_the_slab_but_for_H_ang": {"Al": 0.04}, "shortest_distance_to_its_periodic_images_ang": 6.12}, "parts_of_the_energy_eV": {"straining_the_slab": 0.0, "straining_the_adsorbate": 0.48, "between_its_periodic_images_without_the_slab": 0.0, "joining_the_two_in_those_shapes": -1.06}, "rVV10's_term_within_the_whole_eV": -0.35, "bader_charges_e": {"warning": "Some basins in these runs were ill defined or lay off the nuclei, so these charges are less sure than usual.", "net_on_the_adsorbate's_atoms": -0.32, "at_its_closest_bonds_before_and_after": {"adsorbate Ga (which had bonds to 3 C)": [1.31, 1.02], "surface Al": [0.01, 0.12]}}, "dipole_of_the_free_adsorbate_debye": 0.0, "work_function_clean_and_covered_eV": [4.17, 4.19], "other_relaxed_structures": [{"binding": "No atom of it is within bonding distance of the surface, and it has no ordinary hydrogen bond.", "energy_from_the_same_zero_eV": -0.54}], "structure": {"about": "In Å, from the slab's nearest atom, with z along the outward normal.", "cell_ang": [[11.281, 0.0, 0.0], [-5.641, 9.77, 0.0], [0.0, 0.0, 28.0]], "adsorbate": ["Ga -1.39 -0.83 2.53", "C -1.51 -2.73 3.13", "H -2.45 -3.22 2.86", "H -1.48 -2.64 4.22", "H -0.68 -3.37 2.83", "C 0.33 0.02 3.12", "H 0.25 -0.02 4.22", "H 0.45 1.07 2.84", "H 1.23 -0.53 2.84", "C -2.98 0.24 3.10", "H -2.94 1.29 2.83", "H -3.95 -0.17 2.81", "H -2.91 0.18 4.20"], "nearest_atoms_of_the_slab": ["Al 0.00 0.00 0.00", "Al -1.41 -2.44 0.00", "Al -2.82 0.00 -0.01", "Al 0.01 -4.89 -0.07", "Al -5.64 0.00 -0.06", "Al 2.83 0.00 -0.07", "Al 1.41 2.44 -0.07", "Al -4.23 2.44 -0.07", "Al -2.82 -4.89 -0.07", "Al -1.41 2.45 -0.07", "Al 1.42 -2.45 -0.07", "Al -4.24 -2.45 -0.07"]}}, "as_the_other_functionals_relaxed_it": {"rev-vdW-DF2": {"lattice_longer_by_percent": 1.3, "binding": "No atom of it is within bonding distance of the surface, and it has no ordinary hydrogen bond.", "distance_from_its_Ga_to_Al_ang": 3.15}, "vdW-DF2": {"lattice_longer_by_percent": 2.6, "binding": "No atom of it is within bonding distance of the surface, and it has no ordinary hydrogen bond.", "distance_from_its_Ga_to_Al_ang": 3.79}}, "orbital_levels_from_the_vacuum_eV": {"about": "An empty level within 1.2 eV of the vacuum is left out.", "r²SCAN+rVV10": {"free_adsorbate": {"highest_filled": -6.41}}}, "runs_below": "They are those on the slab with its adsorbate, and any that ran out of memory. The references' had like inputs, and are left out with their warnings. The first steps were stopped after six on purpose, which the DFT code can call a failure.", "run_times": ["relaxations with a learned potential, and not DFT (77 atoms): 23 s on one shared H100.", "search for poses with the learned potential PET-MAD-S 1.6.0 and D3 (77 atoms): 625 s on 16 vCPUs (Intel Xeon).", "r²SCAN+rVV10 first steps from several poses in the DFT code, 4 runs (77 atoms): 111 to 284 s each on 8 vCPUs (AMD EPYC).", "r²SCAN+rVV10 relaxation, 6 runs (77 atoms): 25 to 241 s each on 8 vCPUs (AMD EPYC).", "r²SCAN+rVV10 single point, 3 runs (77 atoms): 48 to 156 s each on 8 vCPUs (AMD EPYC, Intel Xeon).", "rev-vdW-DF2 relaxation, 2 runs (77 atoms): 191 to 281 s each on 8 vCPUs (AMD EPYC, Intel Xeon).", "rev-vdW-DF2 single point, 2 runs (77 atoms): 34 to 54 s each on 8 vCPUs (AMD EPYC, Intel Xeon).", "vdW-DF2 relaxation, 2 runs (77 atoms): 225 to 242 s each on 8 vCPUs (AMD EPYC, Intel Xeon).", "vdW-DF2 single point, 2 runs (77 atoms): 46 to 59 s each on 8 vCPUs (AMD EPYC)."]}